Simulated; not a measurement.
{"formula": "Na2Co(SO4)2·4H2O", "space_group": "P2_1/c", "property": "electric field gradients and quadrupole couplings", "method": {"name": "r²SCAN+U (U = 2.3 eV on Co)", "program": "dft", "known_error": "In our tests on 74 crystals, none a known magnet or with a U, 83 quadrupole couplings lay typically 10% from the measured ones, but small ones can be far off, and in four salts with nearly degenerate d orbitals Fe's Mössbauer splittings were mostly 1.6 to 3 times too large."}, "notes": ["The gradients are for atoms at rest. Vzz is the tensor's principal value of largest size. A coupling is the size of eQVzz/h, for the isotope's tabulated quadrupole moment Q (Stone, IAEA, INDC(NDS)-0833, 2021). A site's number counts its element's sites in the structure's order.", "The gradients are those of the magnetic state, whose order, uneven filling of the orbitals or slight distortion can give a site a gradient or an asymmetry that the structure's symmetry forbids. Where it makes a site's atoms differ, the largest is given. An NQR line leaves out the hyperfine field of that order, which would split it.", "Our tests had no ²H. Where water or a CH₃, NH₃ or NH₄ group turns, a measured coupling is an average, and can be far smaller.", "The remaining notes are on the crystal's structure and ground state.", "In our tests on oxides, the gap in r²SCAN with a U missed measured ones by 0.5 eV on average, and was about as often too wide as too narrow.", "r²SCAN+U can choose the wrong magnetic order, or give one to a crystal that really has none."], "caution": "Some of these results are doubtful; see the notes after them.", "values": {"sites": {"Na": {"Vzz_1e21_V_per_m2": -0.68, "asymmetry": 0.35, "Vzz_axis": "at 14° to its shortest bond (to O)", "isotope": "23Na", "quadrupole_coupling_size_MHz": 1.71, "highest_NQR_line_MHz": 0.871}, "Co": {"Vzz_1e21_V_per_m2": 10.2, "asymmetry": 0.87, "isotope": "59Co", "quadrupole_coupling_size_MHz": 104, "highest_NQR_line_MHz": 20.5}, "H1": {"Vzz_1e21_V_per_m2": 3.25, "asymmetry": 0.11, "isotope": "2H", "quadrupole_coupling_size_MHz": 0.225, "highest_NQR_line_MHz": 0.175}, "H2": {"Vzz_1e21_V_per_m2": 3.21, "asymmetry": 0.1, "isotope": "2H", "quadrupole_coupling_size_MHz": 0.222, "highest_NQR_line_MHz": 0.172}, "H3": {"Vzz_1e21_V_per_m2": 3.53, "asymmetry": 0.12, "isotope": "2H", "quadrupole_coupling_size_MHz": 0.244, "highest_NQR_line_MHz": 0.19}, "H4": {"Vzz_1e21_V_per_m2": 3.57, "asymmetry": 0.11, "isotope": "2H", "quadrupole_coupling_size_MHz": 0.246, "highest_NQR_line_MHz": 0.191}, "S": {"Vzz_1e21_V_per_m2": -1.02, "asymmetry": 0.37, "isotope": "33S", "quadrupole_coupling_size_MHz": 1.71, "highest_NQR_line_MHz": 0.874}, "O1": {"Vzz_1e21_V_per_m2": -11.5, "asymmetry": 0.89, "isotope": "17O", "quadrupole_coupling_size_MHz": 7.12, "highest_NQR_line_MHz": 1.92}, "O2": {"Vzz_1e21_V_per_m2": -13.0, "asymmetry": 0.73, "isotope": "17O", "quadrupole_coupling_size_MHz": 8.04, "highest_NQR_line_MHz": 2.22}, "O3": {"Vzz_1e21_V_per_m2": 13.1, "asymmetry": 0.05, "isotope": "17O", "quadrupole_coupling_size_MHz": 8.09, "highest_NQR_line_MHz": 2.43}, "O4": {"Vzz_1e21_V_per_m2": 14.0, "asymmetry": 0.08, "isotope": "17O", "quadrupole_coupling_size_MHz": 8.66, "highest_NQR_line_MHz": 2.6}, "O5": {"Vzz_1e21_V_per_m2": 13.5, "asymmetry": 0.03, "isotope": "17O", "quadrupole_coupling_size_MHz": 8.35, "highest_NQR_line_MHz": 2.5}, "O6": {"Vzz_1e21_V_per_m2": 13.5, "asymmetry": 0.08, "isotope": "17O", "quadrupole_coupling_size_MHz": 8.34, "highest_NQR_line_MHz": 2.5}}}, "structure": {"cell": {"a": 5.488, "b": 8.204, "c": 11.06, "beta": 99.76}, "sites": [["Na", "4e", 0.1213, 0.0737, 0.364], ["Co", "2a", 0, 0, 0], ["H", "4e", 0.2233, 0.6404, 0.3419], ["H", "4e", 0.2331, 0.0498, 0.8175], ["H", "4e", 0.2405, 0.7221, 0.0125], ["H", "4e", 0.3282, 0.6967, 0.6373], ["S", "4e", 0.3754, 0.213, 0.6368], ["O", "4e", 0.1238, 0.54, 0.3336], ["O", "4e", 0.1794, 0.715, 0.5764], ["O", "4e", 0.208, 0.0855, 0.5791], ["O", "4e", 0.3211, 0.1284, 0.0736], ["O", "4e", 0.3554, 0.2289, 0.7693], ["O", "4e", 0.3624, 0.6707, 0.8701]], "relaxed_in": "r²SCAN+U (U = 2.3 eV on Co)", "starting_structure": "a calculated one from the Materials Project"}, "ground_state": {"method": "r²SCAN+U", "program": "dft", "energy_above_hull_meV_per_atom": 0, "magnetic_order": "ferromagnetic", "kind_of_order_is_decided_in_this_method": false}, "notes_on_the_results": {"notes": ["Where the asymmetry is near 1, Vzz's sign and axis say little.", "The remaining notes are on the crystal's structure and ground state.", "The magnetic order is undecided, since the lowest states are too close to rank with confidence.", "The electrons with a U may settle in several states, and this is the lowest that a search found in this cell."]}, "run_times": {"this_property": ["r²SCAN+U single point with electric field gradients (50 atoms, 84 k-points, spin-polarised): 67 s on 16 vCPUs (AMD EPYC)."]}}